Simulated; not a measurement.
{"material": "amorphous SiO₂/largely crystalline HfO₂ with an oxide layer of 50% Al and 50% Ce, at 10.9×10¹⁴ cations/cm²", "family": "thinner and thicker dipole layers between amorphous silica and largely crystalline hafnia", "design": {"dopant": "Al", "codopant": "Ce", "share": 50, "cations": 12}, "added_cations_1e14_per_cm2": {"Al": 5.44, "Ce": 5.44}, "method": "Learned potentials made this structure. NEP89 quenched the two films, and PET-MAD relaxed them, and then, with every mass set to 25 u, melted the middle of the stack at 5000 K, held it at 3200 K for 4.5 ps, cooled it to 1400 K in 9 ps and then to 100 K, and relaxed it. r²SCAN at 500 eV (PAW, Γ point, dipole correction) then relaxed it for up to 12 steps, towards 0.12 eV/Å. Atoms tagged 0 stayed where the potentials put them, and those tagged 2 moved as one body. The undoped stacks' and crystalline oxides' values were calculated beforehand in the DFT code, with the same PAW files. A threshold shift is the vacuum step of a blank, which is the same stack with a layer of HfO₂, less this stack's. The blank's layer has as many cations as this one. What HSE06 adds to the blank is taken from a blank with eight. No cell was tested for whether bonds still join the silica to the hafnia.", "check_against_measurements": "At this dose the method failed its check. With La, Al and Y, mean shifts from the blank were 0.37 V off, where predicting no shift gives 0.29, though the three came out in the measured order. From the stack with no layer, which wasn't the check's zero, they were 0.20 V off. The measured values were interpolated or scaled from other doses, and the other elements and quantities are unchecked at this one. Measured with Al alone, in other stacks: +40 mV for each 10¹⁴/cm² (Suarez-Segovia et al., IEEE Electron Device Letters), and +0.12 V for 0.56 nm of its oxide (Zheng et al., IEEE Transactions on Electron Devices, 2022). No measured shift was compared for Ce.", "limits": "There is no silicon channel, gate metal or fixed charge, and the layer was put at the interface by hand. The potentials have no explicit long-range electrostatics. PET-MAD's energies favour large dipoles more than r²SCAN's do, so it probably exaggerates differences between layers. The slab's free faces can set its gap. The melt's height is fixed by an assumed volume for each oxide, which the added thickness mostly repeats.", "note": "This is one small glass. Its step scatters from glass to glass by 0.6 to 1.2 V, depending on the layer, so only the mean of many is a prediction. A state's shares are as the DFT code divides it among the atoms, and another division would give other shares.", "zero_of_the_shifts": "The blank only adds HfO₂ to HfO₂, which should shift nothing, yet its vacuum step lies 0.41 ± 0.05 V from that of the stack with no layer, for an unknown cause. So the zero of these shifts is unsure by about that much, and those from the blank were mostly more negative than the measured ones.", "threshold_shift_of_all_cells_V": {"mean": -0.475, "standard_error": 0.065, "cells": 122, "mean_from_the_stack_with_no_layer": -0.058}, "r2SCAN": {"vacuum_step_hafnia_less_silica_eV": -1.002, "slab_gap_eV": 0.99, "highest_filled_state_shares": {"O": 0.93, "Si": 0.0, "Hf": 0.01, "Al": 0.05, "Ce": 0.02}, "lowest_empty_state_shares": {"O": 0.03, "Si": 0.0, "Hf": 0.0, "Al": 0.0, "Ce": 0.96}, "threshold_shift_V": -0.837, "largest_force_left_eV_per_angstrom": 0.116, "dopants": {"Al": {"effective_coordination_number": 4.02, "oxygen_bond_angstrom": 1.778, "share_of_its_oxygens_on_Si": 0.15, "share_of_its_oxygens_on_Hf": 0.4}, "Ce": {"effective_coordination_number": 4.95, "oxygen_bond_angstrom": 2.232, "share_of_its_oxygens_on_Si": 0.08, "share_of_its_oxygens_on_Hf": 0.5}}, "Si_O_Si_bridges": 46, "oxygens_on_one_Si": 4, "O_O_bonds": 0}, "structure_from_the_learned_potentials": {"cell_angstrom": [10.5, 10.5, 30.0], "elements": "O O O O O Si Si O O O O O O O Si O O Si O O O Si Si Si Si O O Si O O O Si O Si O O O O O O O Si O O O Si O Si O O Si Si O O Si O Si O O Si Si O O O Si O Si O O Si O Si O O O O Hf Hf O Hf Hf O O O O O O O O Hf O O Hf Hf O Hf O Hf Hf O O O Hf O Hf Hf O Hf O Hf O O O O Hf O Hf Hf O Hf O Hf O Hf O O O O O O O O O O O O O O O Hf Hf Hf O O O O O O O Al Al O O O O Al Ce Ce O Ce Ce Al O O O O O O O Ce O O O O Al Ce Al", "tags": "000100001100000111100001011101001111100100100110101111101101001110011110211212212211111222212122211111211222112122121222111211122212112221212112111111111111111111111111111111111", "positions_angstrom": [[8.595, 2.858, 5.077], [7.49, 2.323, 7.387], [4.572, 2.184, 7.671], [3.584, 7.676, 12.237], [8.938, 7.068, 8.328], [7.246, 3.088, 5.978], [4.482, 1.883, 6.082], [7.182, 4.684, 6.26], [7.98, 2.845, 11.355], [3.673, 0.84, 9.525], [0.291, 10.341, 7.741], [3.583, 8.041, 5.625], [9.866, 8.601, 6.035], [5.073, 6.066, 6.189], [10.054, 2.414, 5.679], [10.008, 4.722, 11.41], [1.899, 5.572, 12.166], [4.933, 1.838, 9.202], [5.198, 3.26, 9.983], [5.875, 2.416, 5.398], [7.478, 7.368, 6.227], [3.532, 6.531, 6.229], [8.811, 2.454, 8.309], [4.423, 8.968, 11.753], [6.568, 6.095, 6.764], [8.869, 3.8, 9.156], [1.888, 9.438, 10.23], [4.084, 3.947, 10.954], [2.935, 6.519, 7.75], [3.236, 4.718, 9.83], [10.207, 0.818, 5.341], [3.209, 9.513, 6.212], [4.447, 5.093, 12.046], [0.569, 8.973, 11.056], [0.335, 9.702, 12.501], [3.5, 2.613, 11.686], [9.05, 1.168, 9.244], [2.65, 5.409, 5.415], [6.499, 6.269, 8.384], [6.314, 1.132, 9.743], [4.184, 0.282, 5.837], [2.167, 3.931, 5.956], [1.025, 5.757, 9.505], [8.343, 9.506, 7.854], [10.048, 2.59, 7.289], [7.671, 6.796, 9.402], [5.842, 1.622, 12.355], [9.527, 10.202, 8.751], [7.79, 5.622, 10.532], [0.786, 3.398, 5.253], [3.366, 6.136, 12.733], [4.226, 1.453, 12.616], [9.862, 9.375, 10.062], [4.401, 8.926, 10.119], [0.697, 5.831, 11.104], [2.064, 4.099, 7.591], [3.242, 9.772, 9.373], [7.824, 3.765, 16.618], [1.741, 9.798, 5.617], [8.621, 4.239, 10.68], [8.673, 8.107, 7.059], [3.147, 9.31, 7.815], [0.356, 7.396, 11.352], [5.941, 8.908, 12.263], [7.433, 8.97, 11.639], [3.262, 2.797, 5.552], [2.335, 5.307, 8.661], [7.357, 8.163, 10.211], [7.832, 0.114, 11.559], [6.987, 1.477, 11.21], [8.45, 8.288, 12.635], [0.245, 10.005, 6.151], [3.928, 2.64, 24.856], [5.017, 2.651, 21.298], [7.333, 4.389, 19.186], [1.486, 2.639, 24.917], [8.875, 0.916, 20.869], [2.636, 4.388, 24.491], [9.136, 7.888, 22.903], [1.143, 6.307, 19.177], [0.047, 6.138, 23.393], [9.176, 9.643, 24.853], [5.026, 6.113, 21.173], [2.513, 2.636, 21.099], [10.263, 6.006, 20.846], [4.998, 9.63, 21.207], [6.878, 5.022, 14.725], [9.176, 2.643, 24.855], [6.734, 2.64, 24.91], [2.634, 0.888, 24.49], [6.415, 0.891, 23.092], [9.535, 1.819, 16.845], [7.882, 4.39, 24.484], [3.471, 4.454, 20.859], [1.486, 9.637, 24.916], [0.049, 2.64, 23.387], [9.138, 0.896, 22.899], [3.157, 3.825, 17.37], [1.042, 9.71, 19.618], [7.72, 6.163, 20.969], [10.244, 9.624, 21.29], [2.251, 0.813, 19.417], [2.635, 7.887, 24.493], [4.987, 1.034, 19.253], [1.056, 2.52, 19.662], [5.297, 6.141, 23.383], [6.411, 4.391, 23.093], [7.882, 7.889, 24.485], [7.426, 1.703, 18.363], [6.068, 2.747, 19.554], [3.888, 0.891, 22.905], [10.153, 7.824, 14.951], [6.735, 6.141, 24.908], [3.928, 9.643, 24.862], [8.805, 7.888, 20.692], [3.886, 7.894, 22.906], [3.666, 7.939, 20.78], [7.885, 0.891, 24.482], [1.164, 0.889, 23.101], [0.05, 9.638, 23.386], [1.105, 1.244, 15.104], [8.828, 4.392, 20.743], [2.47, 9.559, 21.116], [5.298, 2.64, 23.384], [10.03, 4.835, 14.84], [4.637, 4.265, 19.227], [10.244, 2.704, 21.322], [1.162, 4.391, 23.105], [1.488, 6.138, 24.923], [3.931, 6.141, 24.859], [10.231, 8.066, 19.26], [6.736, 9.641, 24.911], [1.962, 4.353, 19.309], [7.785, 9.752, 20.54], [9.133, 4.396, 22.9], [3.884, 4.394, 22.903], [9.176, 6.14, 24.864], [10.201, 0.913, 19.42], [1.163, 7.884, 23.104], [3.695, 0.818, 20.831], [5.297, 9.641, 23.387], [6.246, 6.161, 19.382], [7.597, 7.688, 18.957], [6.413, 7.891, 23.094], [7.922, 9.778, 16.987], [1.661, 2.387, 17.622], [0.094, 6.379, 17.369], [4.999, 3.446, 16.741], [5.808, 6.074, 17.324], [6.218, 4.664, 16.297], [8.391, 4.217, 14.941], [2.228, 7.938, 16.009], [8.445, 2.502, 14.311], [1.177, 2.691, 13.049], [0.596, 9.96, 17.458], [0.675, 1.134, 16.8], [6.283, 9.695, 18.766], [7.713, 1.051, 15.876], [2.288, 8.028, 19.041], [3.932, 7.631, 16.928], [9.657, 8.335, 17.009], [9.664, 8.9, 13.675], [3.27, 6.136, 14.317], [3.815, 10.405, 12.247], [2.338, 3.854, 15.529], [4.917, 7.803, 19.159], [9.099, 10.399, 14.503], [2.685, 5.768, 17.389], [5.164, 9.459, 17.049], [1.204, 5.949, 15.329], [7.674, 2.557, 20.904], [2.477, 6.248, 20.878], [9.824, 3.725, 19.036], [3.802, 1.779, 14.111], [2.245, 2.459, 14.481], [10.136, 1.515, 13.292], [8.671, 2.987, 17.932]]}, "structure_after_r2SCAN": {"cell_angstrom": [10.5, 10.5, 30.0], "elements": "O O O O O Si Si O O O O O O O Si O O Si O O O Si Si Si Si O O Si O O O Si O Si O O O O O O O Si O O O Si O Si O O Si Si O O Si O Si O O Si Si O O O Si O Si O O Si O Si O O O O Hf Hf O Hf Hf O O O O O O O O Hf O O Hf Hf O Hf O Hf Hf O O O Hf O Hf Hf O Hf O Hf O O O O Hf O Hf Hf O Hf O Hf O Hf O O O O O O O O O O O O O O O Hf Hf Hf O O O O O O O Al Al O O O O Al Ce Ce O Ce Ce Al O O O O O O O Ce O O O O Al Ce Al", "tags": "000100001100000111100001011101001111100100100110101111101101001110011110211212212211111222212122211111211222112122121222111211122212112221212112111111111111111111111111111111111", "positions_angstrom": [[8.595, 2.858, 5.077], [7.49, 2.323, 7.387], [4.572, 2.184, 7.671], [3.599, 7.622, 12.31], [8.938, 7.068, 8.328], [7.246, 3.088, 5.978], [4.482, 1.883, 6.082], [7.182, 4.684, 6.26], [7.946, 2.84, 11.344], [3.709, 0.79, 9.528], [0.291, 10.341, 7.741], [3.583, 8.041, 5.625], [9.866, 8.601, 6.035], [5.073, 6.066, 6.189], [10.054, 2.414, 5.679], [10.013, 4.681, 11.395], [1.888, 5.551, 12.197], [4.946, 1.81, 9.192], [5.197, 3.23, 9.98], [5.875, 2.416, 5.398], [7.478, 7.368, 6.227], [3.532, 6.531, 6.229], [8.811, 2.454, 8.309], [4.406, 8.909, 11.758], [6.568, 6.095, 6.764], [8.851, 3.798, 9.155], [1.882, 9.4, 10.22], [4.078, 3.918, 10.941], [2.935, 6.519, 7.75], [3.255, 4.723, 9.82], [10.207, 0.818, 5.341], [3.209, 9.513, 6.212], [4.444, 5.049, 12.044], [0.565, 8.919, 11.034], [0.338, 9.579, 12.513], [3.466, 2.582, 11.65], [9.055, 1.168, 9.245], [2.65, 5.409, 5.415], [6.499, 6.269, 8.384], [6.337, 1.114, 9.722], [4.184, 0.282, 5.837], [2.167, 3.931, 5.956], [1.025, 5.721, 9.51], [8.343, 9.506, 7.854], [10.048, 2.59, 7.289], [7.671, 6.794, 9.398], [5.798, 1.58, 12.306], [9.527, 10.202, 8.751], [7.808, 5.629, 10.534], [0.786, 3.398, 5.253], [3.377, 6.067, 12.776], [4.188, 1.403, 12.562], [9.857, 9.379, 10.068], [4.372, 8.837, 10.126], [0.698, 5.784, 11.108], [2.064, 4.099, 7.591], [3.248, 9.731, 9.379], [7.77, 3.525, 16.517], [1.741, 9.798, 5.617], [8.611, 4.228, 10.682], [8.673, 8.107, 7.059], [3.147, 9.31, 7.815], [0.33, 7.346, 11.314], [5.929, 8.896, 12.266], [7.414, 8.952, 11.621], [3.262, 2.797, 5.552], [2.335, 5.307, 8.661], [7.33, 8.17, 10.184], [7.825, 0.097, 11.571], [6.977, 1.462, 11.203], [8.422, 8.224, 12.59], [0.245, 10.005, 6.151], [3.92, 2.211, 24.813], [5.008, 2.242, 21.253], [7.342, 3.96, 19.09], [1.478, 2.21, 24.873], [8.89, 0.478, 20.84], [2.628, 3.959, 24.448], [9.128, 7.459, 22.859], [1.146, 5.928, 19.084], [0.039, 5.709, 23.349], [9.168, 9.214, 24.809], [5.006, 5.666, 21.108], [2.5, 2.23, 21.058], [10.229, 5.617, 20.772], [4.996, 9.202, 21.148], [6.761, 4.726, 14.606], [9.168, 2.214, 24.812], [6.726, 2.212, 24.866], [2.626, 0.459, 24.447], [6.407, 0.462, 23.048], [9.502, 1.575, 16.811], [7.874, 3.961, 24.44], [3.452, 4.053, 20.816], [1.478, 9.208, 24.872], [0.041, 2.211, 23.343], [9.13, 0.468, 22.855], [3.115, 3.496, 17.344], [1.043, 9.318, 19.577], [7.69, 5.722, 20.922], [10.24, 9.198, 21.241], [2.248, 0.42, 19.373], [2.627, 7.458, 24.449], [5.007, 0.602, 19.226], [1.043, 2.124, 19.623], [5.289, 5.712, 23.339], [6.403, 3.962, 23.049], [7.874, 7.46, 24.441], [7.336, 1.41, 18.154], [6.041, 2.32, 19.506], [3.88, 0.462, 22.861], [10.108, 7.531, 14.846], [6.727, 5.712, 24.864], [3.92, 9.214, 24.818], [8.81, 7.44, 20.631], [3.878, 7.465, 22.862], [3.647, 7.531, 20.733], [7.877, 0.462, 24.438], [1.156, 0.46, 23.057], [0.042, 9.209, 23.342], [1.068, 1.003, 15.053], [8.822, 3.981, 20.703], [2.458, 9.158, 21.078], [5.29, 2.211, 23.34], [9.91, 4.553, 14.668], [4.601, 3.809, 19.152], [10.234, 2.287, 21.277], [1.154, 3.962, 23.062], [1.48, 5.709, 24.88], [3.923, 5.712, 24.816], [10.225, 7.685, 19.176], [6.728, 9.212, 24.867], [1.938, 3.957, 19.279], [7.796, 9.337, 20.441], [9.125, 3.967, 22.856], [3.876, 3.965, 22.859], [9.168, 5.711, 24.82], [10.191, 0.512, 19.376], [1.155, 7.456, 23.06], [3.685, 0.411, 20.79], [5.289, 9.212, 23.343], [6.221, 5.75, 19.309], [7.58, 7.244, 18.92], [6.405, 7.462, 23.05], [7.91, 9.399, 16.989], [1.673, 2.017, 17.576], [0.037, 6.0, 17.282], [4.894, 3.134, 16.58], [5.731, 5.689, 17.27], [6.122, 4.34, 16.18], [8.281, 3.932, 14.82], [2.037, 7.604, 16.064], [8.335, 2.205, 14.246], [1.125, 2.506, 13.021], [0.565, 9.666, 17.386], [0.63, 0.838, 16.744], [6.253, 9.227, 18.741], [7.706, 0.731, 15.927], [2.275, 7.663, 18.991], [3.852, 7.277, 16.824], [9.703, 8.02, 16.933], [9.676, 8.707, 13.645], [3.305, 5.988, 14.36], [3.78, 10.352, 12.197], [2.22, 3.617, 15.516], [4.894, 7.377, 19.108], [9.124, 10.152, 14.557], [2.629, 5.437, 17.414], [5.083, 9.055, 17.025], [1.124, 5.625, 15.262], [7.672, 2.105, 20.792], [2.452, 5.853, 20.81], [9.813, 3.346, 18.994], [3.756, 1.666, 14.064], [2.175, 2.244, 14.446], [10.077, 1.324, 13.293], [8.563, 2.783, 17.889]]}, "run_times": ["melt and quench of 2 cells with the learned potential PET-MAD, 64 runs (177 atoms): 2,208 to 4,843 s each on 4 vCPUs (AMD EPYC, Intel Xeon).", "r²SCAN relaxation, 127 runs (177 atoms): 506 to 12,526 s each on 16 vCPUs (AMD EPYC, Intel Xeon).", "HSE06 single point, 4 runs (177 atoms): 598 to 713 s each on 16 vCPUs (AMD EPYC).", "r²SCAN relaxation, with no result as it passed its time limit: 21,604 s on 16 vCPUs (AMD EPYC)."]}